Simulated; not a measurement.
{"formula": "BaMo2O4(PO4)2", "space_group": "P2_1/c", "property": "electronic permittivity and Born charges", "method": {"name": "HSE06 perturbation theory, with the ions held, on the structure from r²SCAN", "program": "dft", "known_error": "In our tests of HSE06 on 19 crystals without moments, the electronic permittivity was typically 2% from the measured one, and at worst 35% too low."}, "notes": ["The indices and the reflectance, at normal incidence, hold well below the gap and above the vibrations, and the polarisability is by Clausius and Mossotti's relation. A single permittivity is a mean over directions, and the single index and the reflectance follow from the mean electronic permittivity. The principal indices are listed lowest first, and the birefringence is their spread.", "Tensors have x along a and y in the plane of a and b, and a Born tensor is that of the atom at its site's listed position, with a row for each direction of the field. An element's sites are numbered in the structure's order.", "The structure's stability wasn't tested in HSE06.", "The remaining notes are on the crystal's structure and ground state.", "In a wide-gap oxide of Ti, V, Nb, Ta, Mo or W, the gap in r²SCAN is typically 0 to 15% below the measured edge of absorption, by our tests."], "values": {"electronic_permittivity": 3.2, "refractive_index": 1.79, "principal_refractive_indices": [1.726, 1.797, 1.84], "birefringence": 0.114, "reflectance_below_the_gap": 0.08, "electronic_polarisability_Å3_per_formula_unit": 23.2, "electronic_permittivity_tensor": [[3.36, 0, -0.05], [0, 2.98, 0], [-0.05, 0, 3.25]], "born_charges_e": [{"site": "Ba", "mean": 2.98, "tensor": [[2.47, 0.13, -0.09], [0.08, 3.26, 0.06], [-0.48, -0.19, 3.22]]}, {"site": "Mo", "mean": 5.27, "tensor": [[6.18, 0.27, -0.54], [0.07, 4.36, 0.58], [0.11, 0.7, 5.28]]}, {"site": "P", "mean": 4.2, "tensor": [[5.33, -0.34, 0.32], [0.26, 3.15, -1.03], [-0.31, 0.13, 4.12]]}, {"site": "O1", "mean": -2.05, "tensor": [[-3.71, 0.59, -0.16], [0.61, -1.3, 0.03], [-0.11, 0.11, -1.15]]}, {"site": "O2", "mean": -1.94, "tensor": [[-1.39, 0.34, 0.13], [0.14, -1.35, 0.27], [0.14, -0.08, -3.08]]}, {"site": "O3", "mean": -1.33, "tensor": [[-0.86, 0.37, -0.11], [0.4, -2.01, 0.71], [-0.25, 0.97, -1.12]]}, {"site": "O4", "mean": -2.06, "tensor": [[-1.3, -0.06, -0.08], [-0.34, -2.84, 1.19], [0.08, 1.03, -2.03]]}, {"site": "O5", "mean": -1.39, "tensor": [[-1.0, -0.02, 0.26], [-0.03, -0.56, -0.1], [0.29, -0.26, -2.63]]}, {"site": "O6", "mean": -2.18, "tensor": [[-4.47, -0.63, 0.23], [-0.53, -1.1, -0.12], [0.29, 0.02, -0.98]]}]}, "structure": {"cell": {"a": 6.396, "b": 7.174, "c": 10.045, "beta": 95.04}, "sites": [["Ba", "2a", 0, 0, 0], ["Mo", "4e", 0.273, 0.0324, 0.6745], ["P", "4e", 0.2356, 0.0554, 0.344], ["O", "4e", 0.0437, 0.5745, 0.8156], ["O", "4e", 0.2197, 0.1644, 0.4731], ["O", "4e", 0.231, 0.6808, 0.1016], ["O", "4e", 0.2499, 0.1784, 0.2203], ["O", "4e", 0.3155, 0.5226, 0.3394], ["O", "4e", 0.4335, 0.5709, 0.857]], "relaxed_in": "r²SCAN", "starting_structure": "a measured one from the Crystallography Open Database"}, "ground_state": {"method": "r²SCAN", "program": "dft", "energy_above_hull_meV_per_atom": 0, "magnetic_order": "none"}, "run_times": {"this_property": ["HSE06 single point (34 atoms, 6 k-points): 21 s on 16 vCPUs (AMD EPYC).", "HSE06 DFPT permittivity and Born charges with their ground state (34 atoms, 6 k-points): 7.7 min on 16 vCPUs (AMD EPYC).", "Together these used 2.2 vCPU-hours."]}}